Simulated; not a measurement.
{"formula": "Ca5Ge2As6", "space_group": "Pbam", "property": "electric field gradients and quadrupole couplings", "method": {"name": "r²SCAN", "program": "dft", "known_error": "In our tests on 74 crystals, 83 quadrupole couplings of various elements lay typically 10% from the measured ones, and within 25% four times in five, though small ones can be far off."}, "notes": ["The gradients are for atoms at rest. Vzz is the tensor's principal value of largest size. A coupling is the size of eQVzz/h, for the isotope's tabulated quadrupole moment Q (Stone, IAEA, INDC(NDS)-0833, 2021). A site's number counts its element's sites in the structure's order."], "caution": "Some of these results are doubtful; see the notes after them.", "structure": {"cell": {"a": 11.289, "b": 13.909, "c": 4.041}, "sites": [["Ca", "2a", 0, 0, 0], ["Ca", "4g", 0.0707, 0.2492, 0], ["Ca", "4g", 0.1634, 0.5106, 0], ["Ge", "4h", 0.1785, 0.7198, 0.5], ["As", "4g", 0.1825, 0.8307, 0], ["As", "4h", 0.0108, 0.6101, 0.5], ["As", "4h", 0.1556, 0.1008, 0.5]], "relaxed_in": "r²SCAN", "starting_structure": "a calculated one from the Alexandria database"}, "values": {"sites": {"Ca1": {"Vzz_1e21_V_per_m2": -1.78, "asymmetry": 0.24, "isotope": "43Ca", "quadrupole_coupling_size_MHz": 1.76, "highest_NQR_line_MHz": 0.374}, "Ca2": {"Vzz_1e21_V_per_m2": 1.14, "asymmetry": 0.59, "isotope": "43Ca", "quadrupole_coupling_size_MHz": 1.13, "highest_NQR_line_MHz": 0.233}, "Ca3": {"Vzz_1e21_V_per_m2": 1.66, "asymmetry": 0.69, "isotope": "43Ca", "quadrupole_coupling_size_MHz": 1.63, "highest_NQR_line_MHz": 0.332}, "Ge": {"Vzz_1e21_V_per_m2": -4.44, "asymmetry": 0.13, "isotope": "73Ge", "quadrupole_coupling_size_MHz": 21.1, "highest_NQR_line_MHz": 3.5}, "As1": {"Vzz_1e21_V_per_m2": -25.5, "asymmetry": 0.7, "Vzz_axis": "along a", "isotope": "75As", "quadrupole_coupling_size_MHz": 192, "highest_NQR_line_MHz": 104}, "As2": {"Vzz_1e21_V_per_m2": 28.1, "asymmetry": 0.06, "Vzz_axis": "towards a neighbouring Ge", "isotope": "75As", "quadrupole_coupling_size_MHz": 211, "highest_NQR_line_MHz": 106}, "As3": {"Vzz_1e21_V_per_m2": 23.2, "asymmetry": 0.12, "Vzz_axis": "towards a neighbouring Ge", "isotope": "75As", "quadrupole_coupling_size_MHz": 174, "highest_NQR_line_MHz": 87.5}}}, "ground_state": {"method": "r²SCAN", "program": "dft", "energy_above_hull_meV_per_atom": 39, "magnetic_order": "none"}, "notes_on_the_results": {"notes": ["By Löwdin's projections, As1's p orbital along the axis of Vzz holds 1.55 electrons, and the two across it 1.13 each on average; As2's p orbital along the axis of Vzz holds 1.02 electrons, and the two across it 1.48 each on average; As3's p orbital along the axis of Vzz holds 1.10 electrons, and the two across it 1.50 each on average. These counts move charge from anions to cations, so they compare only between sites with like neighbours, and to about 0.03 electron. In our tests such counts followed large changes of a gradient, but not always those of about 10%.", "At Ca1, Ca2, Ca3 and Ge, a coarser mesh of k-points may change the gradient by up to a quarter, or by 0.04 × 10²¹ V/m² where it is small.", "The remaining notes are on the crystal's structure and ground state.", "Another structure of this formula, one built by analogy with a form of Ca₅Sn₂As₆, in space group Pbam too but with its atoms arranged differently, lies 13 meV per atom below the crystal.", "The ground state's bands, in r²SCAN, touch or overlap only slightly, and that functional can close a real gap."]}, "run_times": {"this_property": ["r²SCAN single point with electric field gradients, 2 runs (26 atoms): 18 s (80 k-points) and 22 s (168 k-points) on 16 vCPUs (AMD EPYC).", "r²SCAN single point (26 atoms, 144 k-points): 31 s on 16 vCPUs (AMD EPYC).", "Together these used 19 vCPU-minutes."]}}